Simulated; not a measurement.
{"formula": "Ba4B11O20F", "space_group": "Cmc2_1", "property": "the gap in a hybrid made for molecules, with unscreened exchange at long range", "method": {"name": "a long-range corrected hybrid, starting from the crystal as relaxed in r²SCAN", "program": "dft", "settings": {"hybrid": "LC-wPBE"}, "run_in": "LC-ωPBE", "as_run": ["The DFT code calculated the crystal as relaxed in r²SCAN, with no atom moved, in LC-ωPBE, which has no exact exchange at short range and 100% at long range, on PBE."], "in_general": "CAM-B3LYP (Yanai et al., 2004) and LC-ωPBE (Vydrov and Scuseria, 2006) lack a crystal's screening. Spin–orbit coupling and zero-point motion are left out. Allowing for those, in our tests CAM-B3LYP's gaps were 1 to 3 eV too wide in semiconductors and main-group oxides, and LC-ωPBE's 4 to 5, reaching 5 and 7 with partly filled d shells. CAM-B3LYP was within about 1 eV in alkali halides and alkaline-earth fluorides. The DFT code gives the levels and the moments. Our own scripts find the band edges, taking levels between the k-mesh's points from a like hybrid of shorter range."}, "notes": ["The DFT code calculated the crystal as relaxed in r²SCAN, with no atom moved, in LC-ωPBE, which has no exact exchange at short range and 100% at long range, on PBE."], "values": {"band_gap_by_LC-ωPBE_in_eV": 12.3}, "structure": {"cell": {"a": 18.841, "b": 10.727, "c": 8.648}, "sites": [["Ba", "4a", 0, 0.0845, 0], ["Ba", "4a", 0, 0.3283, 0.3689], ["Ba", "8b", 0.1728, 0.2519, 0.7037], ["B", "4a", 0, 0.3279, 0.7795], ["B", "8b", 0.0652, 0.4167, 0.0112], ["B", "8b", 0.148, 0.2536, 0.1033], ["B", "8b", 0.1627, 0.0993, 0.3143], ["B", "8b", 0.1798, 0.032, 0.0493], ["B", "8b", 0.19, 0.4671, 0.0295], ["O", "4a", 0, 0.2421, 0.6663], ["O", "4a", 0, 0.4761, 0.0544], ["O", "8b", 0.063, 0.369, 0.8481], ["O", "8b", 0.08, 0.3129, 0.1144], ["O", "8b", 0.1224, 0.4878, 0.5188], ["O", "8b", 0.1425, 0.1435, 0.0029], ["O", "8b", 0.1535, 0.0794, 0.4688], ["O", "8b", 0.1652, 0.0014, 0.214], ["O", "8b", 0.1713, 0.2185, 0.262], ["O", "8b", 0.203, 0.3409, 0.0395], ["O", "8b", 0.2434, 0.4471, 0.5291], ["F", "4a", 0, 0.0888, 0.2957]], "relaxed_in": "r²SCAN", "starting_structure": "a measured one from the Crystallography Open Database"}, "notes_on_the_results": {"notes": ["Band gap (LC-ωPBE): 12.30 eV, indirect, from the zone-boundary point k = (1, 0, 0.5) to Γ. The least direct gap is 12.31 eV, at Γ. r²SCAN's own gap is 5.59 eV, and direct. Here k is in the reciprocal axes of the conventional cell."]}, "run_times": {"this_calculation": ["LC-ωPBE single point (72 atoms, 9 k-points): 7.0 min on 32 vCPUs (AMD EPYC).", "The DFT code, double-range-separated hybrid single point with band energies (72 atoms, 9 k-points, bands at 6 k-points): 12 min on 32 vCPUs (Intel Xeon).", "Together these used 9.9 vCPU-hours."]}}